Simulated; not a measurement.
{"formula": "Sr2Cu3O5", "space_group": "Cmmm", "property": "lattice thermal conductivity", "of": {"temperature_K": 600}, "method": {"name": "the phonons' Boltzmann equation with three-phonon, four-phonon and isotope scattering but none by spins, and wave-like tunnelling between branches, on forces from r²SCAN", "program": "The DFT code, phono3py 4.13 and FourPhonon 1.3, with our own scripts for the force constants"}, "notes": ["The crystal is taken as perfectly ordered, and any mixing of its elements on one kind of site, as in a solid solution, would usually lower the conductivity, and greatly if their masses differ widely.", "The conductivity is a mean over directions, for the perfect lattice as it is at 0 K, whether or not that survives to this temperature.", "The force constants were fitted to the forces in 64 randomly displaced supercells, with Born charges found by perturbation theory with PBEsol+U, on the crystal as relaxed in that.", "The strongest bonds set the cubic forces' share, which says little of a loosely held atom.", "The carriers' medians are weighted by the heat that each mode carries, and that of the free path needn't be the product of the other two. These medians follow whichever modes still carry the heat, so more scattering can raise them.", "The carriers' speed along a direction is only its part that way, and the figures that name no direction are of the mean.", "Branches are counted from the lowest at each wavevector.", "The phonons' mesh has 1,014 wavevectors, and a listed mode's share of the heat is that of all its equivalent wavevectors together. The modes nearest Γ also stand for the longer waves that the mesh misses, so their shares, and those of the lowest frequencies, depend on the mesh.", "Tunnelling between branches is in the conductivity, and is left out of the shares of the heat and of the medians. Tunnelling isn't calculated again for any figure in grains, with one isotope or without four-phonon scattering.", "The grains' walls are taken to scatter every phonon.", "The heat capacity and the diffusivity too are the vibrations' alone.", "Wavevectors q are in the reciprocal axes of the conventional cell.", "The remaining notes are on the crystal's structure and ground state.", "r²SCAN can choose the wrong magnetic order, or give one to a crystal that really has none."], "caution": "Some of these results are doubtful; see the notes after them.", "structure": {"cell": {"a": 3.916, "b": 19.347, "c": 3.473}, "sites": [["Sr", "4i", 0, 0.1017, 0], ["Cu", "2c", 0.5, 0, 0.5], ["Cu", "4j", 0, 0.3009, 0.5], ["O", "2d", 0, 0, 0.5], ["O", "4j", 0, 0.203, 0.5], ["O", "4j", 0, 0.3998, 0.5]], "relaxed_in": "r²SCAN", "starting_structure": "a calculated one from the Materials Project"}, "values": {"conductivity_W_per_m_K": 3.5, "conductivity_by_axis_W_per_m_K": {"a": 5.0, "b": 3.5, "c": 2.0}, "isotopically_pure_conductivity_W_per_m_K": 3.5, "conductivity_in_100_nm_grains_W_per_m_K": 2.8, "lattice_thermal_diffusivity_mm2_per_s": 1.2, "isochoric_heat_capacity_MJ_per_m3_K": 3.0, "heat_carriers": {"median_free_path_nm": 8.7, "median_speed_km_per_s": 3.2, "median_lifetime_ps": 2.6, "percent_of_heat_capacity_that_carries_half_the_heat": 1.1}, "heat_carriers_along_the_best_direction": {"median_speed_km_per_s": 2.6, "median_lifetime_ps": 2.0, "percent_of_heat_capacity_that_carries_half_the_heat": 1.5}, "heat_carriers_along_the_worst_direction": {"median_speed_km_per_s": 2.0, "median_lifetime_ps": 2.5, "percent_of_heat_capacity_that_carries_half_the_heat": 0.95}, "frequency_below_which_heat_is_carried_cm-1": {"50%": 80, "90%": 251}, "percent_of_heat_by_frequency_cm-1": {"0 to 50": 32, "50 to 100": 29, "100 to 150": 14, "150 to 200": 7, "200 to 250": 8, "250 to 300": 4, "300 to 350": 1, "350 to 400": 0, "over 400": 5}, "percent_of_heat_by_branch": {"1": 15, "2": 28, "3": 14, "4": 9, "5": 6, "6": 2, "7 to 30": 26}, "modes_that_carry_the_most_heat": [{"branch": 2, "at": "q = (0, 1/3, 0)", "equivalent_wavevectors": 2, "frequency_cm-1": 25, "speed_km_per_s": 4.3, "lifetime_ps": 100, "percent_of_heat": 6.2}, {"branch": 2, "at": "q = (1/13, 0, 0)", "equivalent_wavevectors": 2, "frequency_cm-1": 28, "speed_km_per_s": 4.3, "lifetime_ps": 78, "percent_of_heat": 5.5}, {"branch": 4, "at": "q = (1/13, 1/3, 0)", "equivalent_wavevectors": 4, "frequency_cm-1": 64, "speed_km_per_s": 7.1, "lifetime_ps": 9.1, "percent_of_heat": 3.0}, {"branch": 3, "at": "q = (0, 1/3, 0)", "equivalent_wavevectors": 2, "frequency_cm-1": 41, "speed_km_per_s": 7.1, "lifetime_ps": 12, "percent_of_heat": 1.9}, {"branch": 1, "at": "q = (1/13, 0, 1/13)", "equivalent_wavevectors": 4, "frequency_cm-1": 32, "speed_km_per_s": 3.8, "lifetime_ps": 17, "percent_of_heat": 1.7}, {"branch": 3, "at": "q = (1/13, 1/3, 1/13)", "equivalent_wavevectors": 8, "frequency_cm-1": 67, "speed_km_per_s": 5.7, "lifetime_ps": 4.2, "percent_of_heat": 1.6}, {"branch": 3, "at": "q = (0, 1/3, 1/13)", "equivalent_wavevectors": 4, "frequency_cm-1": 47, "speed_km_per_s": 5.4, "lifetime_ps": 7.2, "percent_of_heat": 1.5}, {"branch": 3, "at": "q = (0, 0, 1/13)", "equivalent_wavevectors": 2, "frequency_cm-1": 36, "speed_km_per_s": 4.6, "lifetime_ps": 14, "percent_of_heat": 1.3}], "heat_capacity_weighted_anharmonic_linewidth_percent_of_frequency": 5.5, "cubic_forces_at_classical_thermal_displacements_percent_of_harmonic": 26, "four_phonon_percent_of_heat_carrying_phonons_scattering": 12, "tunnelling_percent_of_conductivity": 15}, "ground_state": {"method": "r²SCAN", "program": "dft", "energy_above_hull_meV_per_atom": 7, "magnetic_order": "antiferromagnetic"}, "notes_on_the_results": {"notes": ["The forces are those of the antiferromagnetic state that was calculated, at 0 K. Its spins then have less symmetry than the crystal, so the fit averages the force constants over their domains, and misses the harmonic forces by 1.9%. Heat that the spins carry is left out, and so is their scattering of phonons. That scattering would lower the lattice's part, above all where the spins are disordered. In our test at 300 K, MnF₂, MnO and MnTe, and NiO and Fe₂O₃ with a U, came out at 0.7 to 1.4 times their measured conductivities, but Cr₂O₃ at 3.4 times.", "The conductivity would be 13% higher without four-phonon scattering, and 1% lower in the relaxation-time approximation.", "Our own correction for the longest sound waves, which phono3py's mesh samples poorly, gives 10% of the conductivity.", "At 600 K its phonons are strongly damped. Heat then also shifts their frequencies, which is left out, and can change the value by a third or more.", "A separate calculation of its harmonic spectrum, by frozen waves, found no imaginary mode at its own wavevectors.", "The remaining notes are on the crystal's structure and ground state.", "Learned potentials relaxed some other structures of this formula and put them higher, and DFT didn't calculate them, so one may still be lower.", "Without a U, the gap in r²SCAN of a compound with moments on an open d shell can be several times too narrow."], "on_the_method": {"known_error": "In our test of r²SCAN near 300 K on 7 crystals with such strongly damped phonons, it was typically a factor of 1.4 from the measured value, and mostly too low. None of those was a metal or a magnet, or held hydrogen."}}, "run_times": {"this_property": ["Drawing of randomly displaced supercells: 2 s on 4 vCPUs (AMD EPYC).", "r²SCAN single point, 68 runs (spin-polarised): from 85 s (60 atoms, 8 k-points) to 8.5 min (100 atoms, 12 k-points) on 16 vCPUs (AMD EPYC), summing to 4.4 h.", "PBEsol+U single point, 4 runs (20 atoms, spin-polarised): from 9 s (24 k-points, light settings) to 14 s (36 k-points) on 4 vCPUs (AMD EPYC), summing to 48 s.", "PBEsol+U single point, 2 runs (20 atoms, spin-polarised): 24 s (192 k-points) and 32 s (147 k-points) on 16 vCPUs (AMD EPYC).", "PBEsol+U search for the lowest filling of the orbitals, 2 runs (20 atoms, 16 k-points, spin-polarised, light settings): 5 to 13 s each on 4 vCPUs (AMD EPYC).", "PBEsol+U relaxation (20 atoms, 72 k-points, spin-polarised, 9 steps): 98 s on 16 vCPUs (AMD EPYC).", "PBEsol+U single point with band energies, 3 runs (20 atoms, 147 k-points, spin-polarised): from 13 s (bands at 30 k-points) to 70 s (bands at 166 k-points) on 16 vCPUs, summing to 2.0 min.", "PBEsol+U DFPT permittivity and Born charges with their ground state (20 atoms, 96 k-points, 576-point k-mesh for the field's response in a reduced basis, spin-polarised): 8.4 min on 32 vCPUs (Intel Xeon).", "phono3py and FourPhonon, phonon Boltzmann transport with three-phonon scattering and randomly sampled four-phonon processes, after a fit of force constants to given forces (10 atoms, 1,014 three-phonon q-points): 5.6 min on 16 vCPUs (AMD EPYC).", "Together these used 77 vCPU-hours."]}}